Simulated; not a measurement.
{"formula": "Cu2CdGeSe4", "space_group": "I-42m", "property": "point defect", "of": {"defect": "Cu on Cd's site"}, "method": {"name": "HSE06 supercell at one k-point, with the atoms held where r²SCAN left them after a search in PBEsol, and corrected for its size", "program": "VASP 6.6.1, with our DFT code for the band gap and the permittivities, our DFT code for the step to the valence-band top, and pydefect 0.10.1 for the correction", "known_error": "This sort of defect wasn't checked systematically, but donors' levels deeper than 0.1 eV were 0.3 eV from measured ones on average, and anion vacancies' 0.5 eV. Any check of this hybrid's levels against measurement, here or in the notes, used r²SCAN's step from the supercell's highest filled level to the valence-band top. None was repeated with the hybrid's own step, which is used here. That step is calculated in our DFT code, and is taken to be the same in VASP."}, "notes": ["Charges from +1 to −3 were calculated, in a supercell of 48 atoms whose images lie 10.7 Å apart. There, at one mean-value k-point, away from Γ, VASP relaxed 14 defect structures with PBEsol, and then, with r²SCAN, the best at each charge that the defect held. A relaxation stops, often at its first step in the second functional, once it is predicted to gain under 4 meV more in the first or 8 meV in the second, and that gain is counted. One that runs out of steps may have up to 50 meV left. The size correction (after Kumagai and Oba) uses a static permittivity of 13.2 to 13.5 by axis, from our DFT code's perturbation theory with r²SCAN. That functional gives this crystal a direct gap of only 0.16 eV, so the permittivity is a rough one, from a coarse k-mesh that avoids the points of high symmetry.", "Where Cu has a partly filled d or f shell, its levels are less sure, since its structures and spins come from semilocal functionals, and a hybrid too can misplace such a shell.", "Only the nearest neighbours are listed, so longer bonds may be left out.", "The remaining notes are on the crystal's structure and ground state.", "r²SCAN puts Cu's and Ag's filled d levels too high, so such a compound's gap is typically 0.6 to 1.1 eV too narrow, and can close."], "caution": "Some of these results are doubtful; see the notes after them.", "values": {"host_band_gap_eV": 0.85, "stable_charges": [0, -1], "transition_levels": [{"charges": "0/-1", "above_valence_band_eV": null, "below_conduction_band_eV": null}]}, "structure": {"cell": {"a": 5.773, "c": 11.081}, "sites": [["Cu", "4d", 0, 0.5, 0.25], ["Cd", "2a", 0, 0, 0], ["Ge", "2b", 0, 0, 0.5], ["Se", "8i", 0.2307, 0.2307, 0.3648]], "relaxed_in": "r²SCAN", "starting_structure": "a calculated one from the Materials Project"}, "ground_state": {"method": "r²SCAN", "program": "our DFT code", "energy_above_hull_meV_per_atom": 3, "magnetic_order": "none"}, "notes_on_the_results": {"notes": ["VASP then ran HSE06 on two of the defect's structures and on the perfect cell, with the atoms held. Those are the states that were stable in r²SCAN or might become so, with any other spin that lay lowest in PBEsol but that neither of the two could hold, and the hybrid hasn't tested any other charge. The valence-band top is the perfect cell's highest level, moved by HSE06's own step from its k-point to the true top, and the gap of 0.8 eV is HSE06's by our DFT code. The step from the perfect cell's highest filled level to the valence-band top is 0.19 eV, by two HSE06 runs in our DFT code on r²SCAN's structures: the perfect supercell at its one k-point, and the crystal's own cell on a k-mesh. Having only one k-point shifts that level, usually downwards through the exact exchange, and counting the step from it cancels that error.", "A carrier is widely spread in the hybrid. In so small a cell its exchange with itself and the size correction then make its level too deep, so that isn't settled. In our tests such acceptors came out 0.15 to 0.35 eV deeper than measured.", "As the Fermi level rises through the gap, the defect's charge goes from 0 to −1. (0/−1) isn't settled, and came out 0.16 eV above the valence-band top and 0.69 eV below the conduction-band bottom. No positive state was found to be stable in the gap.", "Counting from the valence-band top, the study from r²SCAN's energies, in the same gap, has (0/−1) shallow, about 0.05 eV from the valence-band top by a hydrogen-like model.", "At a charge of −1, it has 4 Se at 2.45 Å, where Cd had 4 Se at 2.66 Å. At a charge of 0, with one unpaired electron, it has 4 Se at 2.43 to 2.46 Å, where Cd had 4 Se at 2.66 Å.", "At a charge of 0 a carrier has a wide orbital, which in so small a cell gains up to 0.12 eV too much by exchange with itself, so it may be bound that much less.", "The remaining notes are on the crystal's structure and ground state.", "An estimate puts this formula's other structure higher. It rests on a stored DFT result in our DFT code's r²SCAN+rVV10, shifted by a fit to the scale of our DFT code's r²SCAN. Only the shift depends on a structure that a learned potential relaxed."]}, "run_times": {"this_property": ["Our DFT code, r²SCAN single point (8 atoms, 75 k-points): 8 s on 4 vCPUs (AMD EPYC).", "Our DFT code, HSE06 single point with band energies, 2 runs (8 atoms, 75 k-points): 41 s (bands at 1 k-point) and 57 s (bands at 3 k-points) on 16 vCPUs (AMD EPYC).", "Our DFT code, HSE06 single point (8 atoms, 75 k-points): 34 s on 16 vCPUs (AMD EPYC).", "Our DFT code, r²SCAN single point with band energies (8 atoms, 5×5×5 k-mesh, bands at 4 k-points): 15 s on 4 vCPUs (AMD EPYC).", "Our DFT code, r²SCAN DFPT permittivity and Born charges with their ground state (8 atoms, 75 k-points): 18 min on 4 vCPUs (AMD EPYC).", "Our DFT code, r²SCAN DFPT Γ-point phonons with their ground state (8 atoms, 75 k-points): 13 min on 16 vCPUs (AMD EPYC).", "pydefect, finite-size charge corrections, 14 runs: 2 to 3 s each on 4 vCPUs (AMD EPYC), summing to 35 s.", "Our DFT code, HSE06 single point of the perfect supercell for the step to the valence-band top (48 atoms, 1 k-point): 25 s on 16 vCPUs (Intel Xeon).", "Our DFT code, HSE06 single point with band edges for the step to the valence-band top (8 atoms, 125 k-points): 22 s on 16 vCPUs (Intel Xeon).", "Its runs, timed or not, include those on the perfect crystal, and the semilocal search for the defect's structures."]}}